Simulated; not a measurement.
{"formula": "La2Zr3Zn2", "space_group": "R3m", "property": "orbital make-up of the electronic states", "method": {"name": "r²SCAN, with Löwdin's projections of the states", "program": "our DFT code", "known_error": "In our tests on 61 crystals, our DFT code and VASP agreed within 0.05 eV on a centre and 1 point on a share nine times in ten, but another choice of orbitals often changes a share by 10 to 60% of itself, and typically moves a centre by 0.1 eV, or by 0.3 for an early metal's d and 0.7 for a metal's p."}, "notes": ["Our DFT code projects the states on free atoms' orbitals, made orthogonal by Löwdin's method, and our own script averages over energy, so counts and shares are approximate.", "A shell's centre is the mean energy of the middle 80% of its filled states, over all its element's atoms, and its marks are the means around their 10% and 90% points. Its count includes its share of the bonds, so a formally empty shell has one too.", "In our tests against measurement (in arXiv:1505.05245 and arXiv:2007.11150), r²SCAN put the d states of Zn and Cd 1.6 to 3.2 eV too high.", "Energies are from the Fermi level, and states are counted down to −12 eV, or −17 for La 5d, Zr 4d and Zn 3d. A shell may have gaps between its marks, so its centre is a mean and needn't be a level. Weight in a distant band can pull a mark far out, and the centre too.", "Densities of states are of both spins, and are converged to about 5%, except beside narrow peaks and in dips. Those at the Fermi level are averaged over about 0.1 eV, so beside a steep edge they take in its tail.", "The rest of the states lies in shells that aren't named, such as most elements' outer s, or in no orbital, as between the atoms. Most metals' empty p shells aren't projected on, so their neighbours' counts and shares take in part of that weight.", "The d shell of La is wide enough to take in part of the neighbours' states, so its weight in the filled states and at the Fermi level can be too high.", "The f shell of La is empty in the free atom, so its count is mixed in from other states, and its weight in the filled states and at the Fermi level depends much on the projection."], "values": {"filled_shells": {"La 5d": {"electrons_per_atom": 2.7, "centre_eV": -1.57, "lower_mark_eV": -4.1, "upper_mark_eV": -0.3}, "La 4f": {"electrons_per_atom": 0.2, "centre_eV": -0.9, "lower_mark_eV": -3.1, "upper_mark_eV": -0.1}, "Zr 4d": {"electrons_per_atom": 3.1, "centre_eV": -1.24, "lower_mark_eV": -2.7, "upper_mark_eV": -0.3}, "Zn 3d": {"electrons_per_atom": 9.9, "centre_eV": -7.18, "lower_mark_eV": -7.3, "upper_mark_eV": -7.1}}, "states_at_the_fermi_level_per_eV_per_atom": 0.64, "mean_states_per_eV_per_atom_in_ranges_from_the_fermi_level": {"−1.5 to 0 eV": 1.09, "−0.3 to 0 eV": 0.88, "0 to 0.3 eV": 0.62, "0 to 1.5 eV": 1.09}, "shares_at_the_fermi_level_percent": {"Zr 4d": 51, "La 5d": 30, "La 4f": 4, "Zn 3d": 1, "the rest": 15}, "states_at_the_fermi_level_per_eV_per_atom_of_its_element": {"La 5d": 0.66, "La 4f": 0.088, "Zr 4d": 0.76, "Zn 3d": 0.012}}, "structure": {"cell": {"a": 5.148, "c": 22.682}, "sites": [["La", "3a", 0, 0, 0], ["La", "3a", 0, 0, 0.4375], ["Zr", "3a", 0, 0, 0.181], ["Zr", "3a", 0, 0, 0.582], ["Zr", "3a", 0, 0, 0.8518], ["Zn", "3a", 0, 0, 0.2994], ["Zn", "3a", 0, 0, 0.7162]], "relaxed_in": "r²SCAN", "starting_structure": "a calculated one from the Open Quantum Materials Database"}, "ground_state": {"method": "r²SCAN", "program": "our DFT code", "energy_above_hull_meV_per_atom": 98, "magnetic_order": "none"}, "notes_on_the_results": {"notes": ["Within 1.5 eV of the Fermi level the density of states, per eV and atom and averaged over about 0.1 eV, is highest (1.74) at +1.15 eV. Within 1.5 eV of the Fermi level it is lowest (0.55) at +0.10 eV."]}, "run_times": {"this_property": ["Our DFT code, r²SCAN single point with density of states (7 atoms, 8×8×8 k-mesh, 15×15×15 k-mesh for the density of states): 49 s on 16 vCPUs (Intel Xeon)."]}}